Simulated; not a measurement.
{"formula": "Sn2P2Se6", "space_group": "P2_1/c", "property": "phonon spectrum", "method": {"name": "harmonic phonons by finite displacements in r²SCAN+rVV10", "program": "The DFT code for the forces and phonopy 4.13 for the interpolation, with our own scripts for the force constants and sums", "known_error": "In our tests of r²SCAN on insulators without moments, the highest optical frequency at Γ, without any longitudinal shift, was typically 1.3% from the measured one (91 crystals) and the entropy at 298 K 1.2% (62), with nine in ten within about 6 and 4%, but one soft polar mode was 30% too low."}, "notes": ["The force constants are from frozen waves at 8 distinct wavevectors, on a superlattice that is at least 13 Å across.", "The LO–TO splitting is from Born charges and ε∞ found by perturbation theory with r²SCAN.", "The sums over the modes are given whether or not the crystal survives to each temperature, and leave out anharmonicity and thermal expansion.", "An instability between the calculated wavevectors could be missed, as could a weak one to a uniform strain.", "The Debye temperature is that of a Debye spectrum with the same mean frequency, and can lie far from the usual one, which rests on the sound waves.", "The dispersion's lines are in the reciprocal axes of the conventional cell, and run from Γ up to the wave that doubles the primitive cell. A point with * is interpolated, which is least sure for the lowest branches, and can make a real mode imaginary. At ζ = 0 the longitudinal modes have their shift for that direction.", "Wavevectors q are in the reciprocal axes of the conventional cell.", "The values leave out spin–orbit coupling.", "The remaining notes are on the crystal's structure and ground state.", "The gap in r²SCAN+rVV10 is typically 20 to 30% too narrow, by our tests."], "structure": {"cell": {"a": 6.852, "b": 7.673, "c": 11.909, "beta": 124.36}, "sites": [["Sn", "4e", 0.2482, 0.128, 0.2891], ["P", "4e", 0.1224, 0.6062, 0.0673], ["Se", "4e", 0.1048, 0.1881, 0.9412], ["Se", "4e", 0.2912, 0.6985, 0.9646], ["Se", "4e", 0.3783, 0.0065, 0.7669]], "relaxed_in": "r²SCAN+rVV10", "starting_structure": "a measured one from the Crystallography Open Database"}, "values": {"has_imaginary_modes": false, "highest_frequency_cm-1": 477, "optical_frequencies_at_gamma_cm-1": [37, 39, 41, 43, 50, 52, 53, 54, 62, 63, 65, 66, 72, 73, 75, 78, 82, 84, 87, 92, 94, 99, 99, 101, 103, 108, 109, 109, 119, 121, 125, 129, 130, 132, 138, 149, 151, 156, 157, 159, 172, 174, 176, 217, 218, 292, 294, 421, 427, 429, 431, 448, 451, 452, 459, 470, 474], "frequencies_at_zone_boundary_cm-1": {"q = (0, 1/2, 1/2)": [24, 24, 36, 36, 44, 44, 49, 49, 50, 50, 59, 59, 63, 63, 72, 72, 74, 74, 81, 81, 91, 91, 93, 93, 99, 99, 103, 103, 111, 111, 118, 118, 119, 119, 129, 129, 134, 134, 151, 151, 158, 158, 162, 162, 177, 177, 218, 218, 292, 292, 422, 422, 431, 431, 455, 455, 458, 458, 472, 472], "q = (0, 0, 1/2)": [28, 28, 30, 30, 39, 39, 51, 51, 53, 53, 57, 57, 60, 60, 72, 72, 75, 75, 82, 82, 88, 88, 94, 94, 98, 98, 106, 106, 111, 111, 121, 121, 122, 122, 130, 130, 134, 134, 150, 150, 156, 156, 165, 165, 177, 177, 218, 218, 296, 296, 426, 426, 430, 430, 450, 450, 456, 456, 472, 472], "q = (1/2, 0, 0)": [29, 35, 36, 38, 42, 44, 44, 47, 48, 51, 52, 60, 62, 66, 75, 78, 78, 81, 82, 83, 88, 91, 92, 95, 96, 105, 105, 107, 112, 113, 114, 115, 117, 124, 133, 138, 140, 141, 142, 149, 152, 159, 160, 160, 177, 179, 215, 219, 291, 298, 423, 423, 431, 434, 449, 458, 458, 460, 476, 477], "q = (0, 1/2, 0)": [32, 32, 34, 34, 42, 42, 46, 46, 49, 49, 60, 60, 67, 67, 71, 71, 76, 76, 85, 85, 91, 91, 95, 95, 96, 96, 98, 98, 112, 112, 116, 116, 122, 122, 128, 128, 133, 133, 150, 150, 157, 157, 166, 166, 176, 176, 218, 218, 293, 293, 422, 422, 431, 431, 456, 456, 459, 459, 471, 471], "q = (1/2, 1/2, 0)": [33, 33, 39, 39, 40, 40, 43, 43, 46, 46, 60, 60, 66, 66, 75, 75, 80, 80, 86, 86, 88, 88, 94, 94, 99, 99, 103, 103, 109, 109, 120, 120, 128, 128, 133, 133, 140, 140, 146, 146, 155, 155, 158, 158, 179, 179, 216, 216, 292, 292, 425, 425, 429, 429, 456, 456, 465, 465, 475, 475], "q = (1/2, 1/2, 1/2)": [34, 34, 38, 38, 38, 38, 43, 43, 52, 52, 55, 55, 65, 65, 76, 76, 81, 81, 82, 82, 87, 87, 96, 96, 105, 105, 106, 106, 112, 112, 118, 118, 125, 125, 134, 134, 140, 140, 146, 146, 154, 154, 159, 159, 178, 178, 216, 216, 292, 292, 425, 425, 428, 428, 460, 460, 462, 462, 475, 475], "q = (1/2, 0, 1/2)": [36, 36, 38, 38, 40, 40, 46, 46, 53, 53, 58, 58, 64, 64, 71, 71, 74, 74, 85, 85, 90, 90, 97, 97, 99, 99, 105, 105, 111, 111, 113, 113, 129, 129, 135, 135, 142, 142, 145, 145, 153, 153, 160, 160, 180, 180, 216, 216, 294, 294, 426, 426, 429, 429, 452, 452, 462, 462, 476, 476]}, "dispersion_cm-1": {"(ζ, 0, 0)": {"ζ = 0": [0, 0, 0, 37, 39, 42, 43, 50, 52, 53, 54, 63, 64, 65, 66, 73, 73, 78, 82, 83, 84, 92, 92, 93, 99, 99, 103, 108, 109, 109, 119, 121, 122, 125, 129, 132, 136, 138, 149, 151, 156, 157, 159, 172, 176, 179, 217, 218, 294, 294, 422, 427, 429, 431, 448, 452, 459, 459, 470, 474], "ζ = 1/4*": [17, 24, 36, 37, 40, 44, 48, 49, 54, 54, 56, 57, 59, 64, 66, 74, 75, 78, 80, 84, 85, 90, 91, 96, 96, 103, 104, 105, 111, 112, 114, 117, 126, 127, 129, 134, 139, 139, 148, 148, 153, 157, 159, 164, 178, 180, 216, 218, 293, 296, 422, 426, 428, 433, 448, 455, 459, 459, 473, 475], "ζ = 1/2": [29, 35, 36, 38, 42, 44, 44, 47, 48, 51, 52, 60, 62, 66, 75, 78, 78, 81, 82, 83, 88, 91, 92, 95, 96, 105, 105, 107, 112, 113, 114, 115, 117, 124, 133, 138, 140, 141, 142, 149, 152, 159, 160, 160, 177, 179, 215, 219, 291, 298, 423, 423, 431, 434, 449, 458, 458, 460, 476, 477]}, "(0, ζ, 0)": {"ζ = 0": [0, 0, 0, 37, 40, 41, 50, 52, 53, 53, 54, 63, 65, 66, 72, 72, 75, 78, 82, 84, 87, 91, 92, 94, 99, 101, 103, 104, 108, 109, 109, 119, 123, 125, 129, 129, 132, 138, 149, 151, 156, 157, 159, 172, 174, 181, 217, 218, 292, 294, 421, 427, 429, 431, 451, 452, 456, 459, 470, 474], "ζ = 1/4*": [18, 22, 27, 36, 41, 42, 45, 50, 51, 53, 57, 62, 66, 66, 70, 74, 77, 78, 81, 85, 88, 91, 93, 95, 95, 99, 101, 102, 110, 111, 112, 118, 121, 124, 129, 129, 132, 136, 150, 151, 156, 157, 161, 170, 175, 179, 217, 218, 293, 294, 420, 425, 430, 431, 453, 455, 456, 459, 471, 473], "ζ = 1/2": [32, 32, 34, 34, 42, 42, 46, 46, 49, 49, 60, 60, 67, 67, 71, 71, 76, 76, 85, 85, 91, 91, 95, 95, 96, 96, 98, 98, 112, 112, 116, 116, 122, 122, 128, 128, 133, 133, 150, 150, 157, 157, 166, 166, 176, 176, 218, 218, 293, 293, 422, 422, 431, 431, 456, 456, 459, 459, 471, 471]}, "(0, 0, ζ)": {"ζ = 0": [0, 0, 0, 37, 39, 43, 50, 52, 53, 54, 60, 63, 64, 65, 66, 72, 73, 78, 83, 84, 85, 92, 92, 93, 99, 99, 103, 106, 109, 109, 119, 120, 121, 125, 129, 130, 132, 138, 149, 151, 157, 159, 159, 172, 176, 176, 217, 218, 294, 296, 425, 427, 429, 431, 448, 452, 453, 459, 470, 474], "ζ = 1/4*": [16, 17, 22, 35, 37, 43, 50, 52, 53, 54, 59, 59, 60, 64, 71, 73, 74, 75, 82, 84, 87, 92, 93, 95, 95, 100, 105, 106, 109, 111, 118, 121, 122, 124, 128, 131, 132, 136, 149, 151, 156, 157, 162, 170, 177, 177, 217, 218, 295, 296, 425, 426, 429, 431, 448, 451, 454, 458, 471, 473], "ζ = 1/2": [28, 28, 30, 30, 39, 39, 51, 51, 53, 53, 57, 57, 60, 60, 72, 72, 75, 75, 82, 82, 88, 88, 94, 94, 98, 98, 106, 106, 111, 111, 121, 121, 122, 122, 130, 130, 134, 134, 150, 150, 156, 156, 165, 165, 177, 177, 218, 218, 296, 296, 426, 426, 430, 430, 450, 450, 456, 456, 472, 472]}}, "density_of_states": {"bin_width_cm-1": 25, "percent_of_modes": [1, 12, 13, 15, 13, 11, 8, 3, 3, 0, 0, 3, 0, 0, 0, 0, 2, 5, 9, 1]}, "mean_frequency_cm-1": 165, "mean_frequency_by_element_cm-1": {"Sn": 68, "P": 371, "Se": 129}, "debye_temperature_of_the_mean_frequency_K": 317, "widest_gap_cm-1": 122, "branch_groups": [{"branches": 46, "range_cm-1": [0, 181], "kinetic_energy_percent": {"Se": 69, "Sn": 26}}, {"branches": 2, "range_cm-1": [215, 219], "kinetic_energy_percent": {"Se": 97}}, {"branches": 2, "range_cm-1": [291, 298], "kinetic_energy_percent": {"P": 58, "Se": 41}}, {"branches": 4, "range_cm-1": [420, 434], "kinetic_energy_percent": {"P": 83, "Se": 16}}, {"branches": 6, "range_cm-1": [447, 477], "kinetic_energy_percent": {"P": 87, "Se": 12}}], "zero_point_energy_meV_per_atom": 30.8, "vibrational_free_energy_meV_per_atom": {"50 K": 29, "100 K": 23, "200 K": -2, "298 K": -38, "600 K": -190, "1000 K": -451}, "vibrational_entropy_J_per_K_mol_atoms": {"50 K": 7.4, "100 K": 17.1, "200 K": 30.5, "298 K": 39.4, "600 K": 56.1, "1000 K": 68.6}, "isochoric_heat_capacity_J_per_K_mol_atoms": {"50 K": 10.9, "100 K": 16.9, "200 K": 21.4, "298 K": 23.0, "600 K": 24.4, "1000 K": 24.7}, "isochoric_specific_heat_at_298_K_J_per_g_K": 0.298, "mean_on_site_force_constant_N_per_m": {"Sn": 43, "P": 284, "Se": 109}, "rms_displacement_along_one_axis_at_298_K_Å": {"Sn": 0.163, "P": 0.106, "Se": 0.124}, "rms_displacement_along_one_axis_at_0_K_Å": {"Sn": 0.052, "P": 0.048, "Se": 0.048}, "rms_displacement_by_axis_at_298_K_Å": {"Sn": {"a": 0.146, "b": 0.171, "c": 0.177}, "P": {"a": 0.102, "b": 0.107, "c": 0.109}, "Se": {"a": 0.122, "b": 0.125, "c": 0.124}}}, "ground_state": {"method": "r²SCAN+rVV10", "program": "dft", "energy_above_hull_meV_per_atom": 12, "magnetic_order": "none"}, "notes_on_the_results": {"notes": ["The optical frequencies at Γ are without the shift of the longitudinal modes, which takes none above the highest.", "The zone's boundary is listed only where a wave doubles the cell. The softest mode there has 55% of its kinetic energy on Sn and 40% on Se. Sn moves furthest."]}, "run_times": {"this_property": ["r²SCAN+rVV10 single point, 139 runs: from 17 s (20 atoms, 64 k-points) to 1.7 min (40 atoms, 32 k-points) on 16 vCPUs, summing to 1.8 h.", "r²SCAN DFPT permittivity and Born charges with their ground state (20 atoms, 36 k-points, further k-points of its own for the field's response): 3.1 min on 16 vCPUs (AMD EPYC).", "phonopy, phonon spectrum and thermal properties from given force constants (20 atoms): 9 s on 4 vCPUs (Intel Xeon).", "phonopy, phonon density of states from given force constants (20 atoms): 2 s on 4 vCPUs (Intel Xeon).", "phonopy, phonon dispersion from given force constants (20 atoms): 2 s on 4 vCPUs (Intel Xeon).", "Together these used 30 vCPU-hours."]}}